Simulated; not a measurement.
{"formula": "Zr4TaFe5", "space_group": "P4/mmm", "property": "magnetic moments under pressure", "method": {"name": "r²SCAN, from cells of slightly less and more volume with the shape and atoms relaxed, at 0 K", "program": "dft", "known_error": "In our tests of r²SCAN on three strongly magnetic metals, the net moment's fall with pressure was within 12% of the measured one in two of them, but three times too small in YFe₂, and in 29 crystals whose d ln m/d ln V was 1 or more, another meta-GGA found no magnetic order in half, and typically differed by a factor of two in the rest."}, "notes": ["The values leave out spin–orbit coupling.", "The remaining notes are on the crystal's structure and ground state.", "r²SCAN puts the magnetic metals Cr, Fe and Co too low in energy beside many of their compounds, so one that has been made can seem unstable, most of all where that element is among its competing phases.", "r²SCAN can give a metal moments that are too large, or that the real one lacks, and can choose the wrong order."], "caution": "The crystal's structure or ground state is in some doubt; see the notes after the results.", "structure": {"cell": {"a": 3.14, "c": 15.961}, "sites": [["Zr", "2g", 0, 0, 0.1978], ["Zr", "2g", 0, 0, 0.3991], ["Ta", "1a", 0, 0, 0], ["Fe", "1d", 0.5, 0.5, 0.5], ["Fe", "2h", 0.5, 0.5, 0.091], ["Fe", "2h", 0.5, 0.5, 0.2969]], "relaxed_in": "r²SCAN", "starting_structure": "a guess, made by putting other elements into a known structure and scaling its cell"}, "values": {"log_moment_slope_with_log_volume": 2.42, "hydrostatic_bulk_modulus_GPa": 147}, "ground_state": {"method": "r²SCAN", "program": "dft", "energy_above_hull_meV_per_atom": 120, "magnetic_order": "antiferromagnetic"}, "notes_on_the_results": {"notes": ["With 2% less and more volume (steps of 0.02 in ln V), and the shape and atoms relaxed, in the same magnetic order, the pressure changes by +3.09 and −2.80 GPa, which is a bulk modulus of 147 GPa. Each 1% of volume changes a by 0.33% and c by 0.34%.", "The integral of the spin density's size, which is 0.89 μB per atom, changes by −4.70% when squeezed and by +5.00% when stretched, so d ln m/d ln V is 2.42.", "The remaining notes are on the crystal's structure and ground state.", "In its magnetic order, a distortion strains the crystal by up to 1.0%, which is averaged out in the structure that is given."]}, "run_times": {"this_property": ["r²SCAN relaxation in a fixed cell, 6 runs (20 atoms, 312 k-points, spin-polarised): from 54 s (2 steps) to 3.0 min (3 steps) on 16 vCPUs, summing to 12 min."]}}